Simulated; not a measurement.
{"formula": "Fe3Sn", "space_group": "P6_3/mmc", "property": "surface energy and work function", "of": {"face": "(0 0 0 1)", "termination": "Fe3Sn, with Fe3Sn at 2.17 Å beneath it as cut"}, "method": {"name": "r²SCAN on a slab", "program": "dft", "known_error": "In our r²SCAN tests on four faces of Fe and Ni, work functions were 0.25 to 1.0 eV too low, and Fe's mean surface energy matched measurement; other magnets' are untested."}, "notes": ["The slab was started in the crystal's magnetic order, and no other was tried at the face.", "The surface stress is rough: in our test on one face of a metal, it went from 0.8 to 1.9 N/m with the mesh and the thickness.", "The moments are sizes, for each element's outermost atoms, however deep those lie. Each is within a sphere whose radius is about 0.4 of its atom's shortest bond, so a change in that bond at the face changes the value by that alone.", "The cut breaks 23.0 Fe–Fe (2.60 Å) and 23.0 Fe–Sn (2.78 Å) bonds per nm², for the two new faces together.", "The slab is bare and stoichiometric. A learned potential (PET-OMat) chose its cut and starting positions, from which r²SCAN relaxed it. A reconstruction may have been missed, and no other thickness was tried.", "The values leave out spin–orbit coupling.", "The remaining notes are on the crystal's structure and ground state.", "r²SCAN puts the magnetic metals Cr, Fe and Co too low in energy beside many of their compounds, so one that has been made can seem unstable, most of all where that element is among its competing phases. r²SCAN puts grey tin, the reference for Sn, about 0.1 eV per atom too far below white tin, the metal (against the real difference in Mehl et al., arXiv:2010.07168). So a metal's formation energy can be about 0.1 eV too high for each Sn atom, as our fit to measured intermetallics also finds, with a wide scatter. That changes its energy above the hull only where elemental Sn is a competing phase.", "r²SCAN can give a metal moments that are too large, or that the real one lacks, and can choose the wrong order."], "structure": {"cell": {"a": 5.493, "c": 4.342}, "sites": [["Fe", "6h", 0.8495, 0.699, 0.25], ["Sn", "2c", "1/3", "2/3", 0.25]], "relaxed_in": "r²SCAN", "starting_structure": "a measured one from the Crystallography Open Database", "slab": {"atoms": 24, "thickness_A": 13.0, "surface_cell": {"a": 5.49, "b": 5.49, "gamma": 120.0}}}, "values": {"surface_energy_J_per_m2": 1.51, "work_function_eV": 4.53, "tensile_surface_stress_averaged_over_directions_N_per_m": 3.1, "outer_atoms_move_out_from_slab_middle_A": {"Fe": -0.1, "Sn": 0.34}, "moment_within_spheres_of_topmost_atoms_μB": {"Fe": 2.98}, "their_moment_within_spheres_in_the_crystal_μB": {"Fe": 2.78}}, "ground_state": {"method": "r²SCAN", "program": "dft", "energy_above_hull_meV_per_atom": 64, "magnetic_order": "ferromagnetic"}, "run_times": {"this_property": ["The learned potential PET-OMat, first guess at the structure, which DFT may not use (8 atoms): 10 s on 4 vCPUs (AMD EPYC).", "The learned potential PET-OMat, screening and relaxations of candidate slabs, 3 runs (at most 96 atoms): from 27 s (1 face) to 2.3 min (12 faces) on 16 vCPUs (AMD EPYC), summing to 3.5 min.", "r²SCAN relaxation in a fixed cell, 3 runs (spin-polarised, cell with vacuum): from 2.0 min (24 atoms, 49 k-points, 6 steps) to 8.9 min (32 atoms, 49 k-points, 6 steps) on 16 vCPUs (AMD EPYC), summing to 15 min.", "r²SCAN single point, 6 runs (spin-polarised): from 17 s (8 atoms, 1,500 k-points) to 3.9 min (8 atoms, 2,100 k-points) on 16 vCPUs, summing to 12 min.", "Together these used 8.2 vCPU-hours.", "These runs were for 3 cuts of its faces together."]}}